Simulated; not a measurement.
{"formula": "Y2Pd3AgGe4", "space_group": "P-4m2", "property": "optical response and colour of a metal", "method": {"name": "r²SCAN", "program": "dft", "known_error": "In our tests on 21 metals, its reflectance near 633 nm missed the measured one by 4 percentage points in the median, but by 19 to 28 in copper, TiN and AuAl₂, and in an earlier test by 38 in VN."}, "notes": ["The spectrum is that of independent particles, without local fields or spin–orbit coupling. The free electrons' damping isn't calculated, but taken as 0.1 eV. The transitions between bands are smeared by 0.1 eV, and their lifetimes, which would smooth peaks and dips, are left out.", "A reflectance is a flat surface's at normal incidence, and the colour is that of its mirror reflection in daylight. They and ε are means over polarisations. The film is free-standing and has that mean ε, and the sunlight is AM1.5G. The sphere is far smaller than the wavelength, and a value for a range is a mean over photon energy.", "The lowest plasmon is taken as the first energy at which ε₁ rises through zero with an ε₂ under 2, or under 5 if that zero is sharp. The strongest peak of energy loss can lie far higher. Over 8 eV ε₁ often grazes zero, so the plasmon can be many eV wide, and another zero could have counted. Its energy hasn't been tested against measurement."], "values": {"unscreened_plasma_energy_of_free_electrons_eV": 5.23, "least_unscreened_plasma_energy_over_polarisations_eV": 4.77, "polarisation_of_plasmon_and_onset": "across c", "lowest_plasmon_eV": 14.63, "interband_onset_eV": null, "reflectance_percent": {"450 nm": 42, "550 nm": 47, "633 nm": 59, "650 nm": 59}, "permittivity_at_633_nm": {"ε1": -5.9, "ε2": 13}, "interband_ε2": {"0.5 eV": 45, "0.75 eV": 31, "1 eV": 25, "1.25 eV": 23, "1.5 eV": 20, "2 eV": 12, "3 eV": 9.8, "5 eV": 7.3}, "plasmonic_quality_−ε1/ε2_at_633_nm": 0.47, "colour_CIELAB": {"L*": 75, "a*": 7, "b*": 7, "C*": 10}, "sunlight_absorbed_by_an_opaque_piece_percent": 39, "daylight_through_a_10_nm_film_percent": 38, "width_of_hyperbolic_range_eV": 0.0, "absorption_of_a_small_sphere_in_water_um2_per_um3": {"400 to 700 nm": 23, "700 to 1350 nm": 6.0}, "mean_interband_ε2_from_800_to_2500_nm": 27}, "structure": {"cell": {"a": 4.218, "c": 10.484}, "sites": [["Y", "2g", 0, 0.5, 0.2494], ["Pd", "1a", 0, 0, 0], ["Pd", "2g", 0, 0.5, 0.6285], ["Ag", "1b", 0.5, 0.5, 0], ["Ge", "1c", 0.5, 0.5, 0.5], ["Ge", "1d", 0, 0, 0.5], ["Ge", "2g", 0, 0.5, 0.8583]], "relaxed_in": "r²SCAN", "starting_structure": "a calculated one from the Alexandria database"}, "ground_state": {"method": "r²SCAN", "program": "dft", "energy_above_hull_meV_per_atom": 54, "magnetic_order": "none"}, "notes_on_the_results": {"notes": ["The free electrons' plasma energy is 5.23 eV (5.4 across c and 4.8 along c). The plasmon is given for light polarised across c, where the crystal conducts best. That polarisation's ε₁ first rises through zero at 3.62 eV, but with an ε₂ of 8.3 that is too damped to count as a plasmon. The lowest zero that is sharp, or has little loss, is the plasmon at 14.63 eV.", "For light polarised across c, the ε₂ of the transitions between bands is already over 1 at 0.3 eV, the lowest energy that is looked at, so no onset is given. A clear window, in which it stays under 1 just above the plasmon, is looked for only where the plasmon lies under 5 eV.", "At 633 nm, depending on the polarisation, it reflects 56% across c and 63% along c, a contrast of 7 points.", "The absorption of a small sphere of it in water has no strong, clear peak between 0.5 and 5 eV, but rises to 58 μm² per μm³ by 5 eV. The sphere's plasmon needs ε₁ near −3.5 and a small ε₂.", "From 4.65 eV to 5.86 eV, ε₁ is negative for one polarisation and positive for another, and that is the widest of several such stretches. But to count as hyperbolic it has to be larger in size than ε₂ in both, and no such range is 0.05 eV wide. Within that stretch it comes nearest at 5.32 eV, where ε is 0.96 + 6.9i across c and −1.3 + 7.1i along c."]}, "run_times": {"this_property": ["r²SCAN single point with independent-particle optics (10 atoms, 300 k-points, 75-point k-mesh for the optics, 158 bands, k·p interpolation between the k-points): 77 s on 4 vCPUs (AMD EPYC)."]}}